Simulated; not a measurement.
{"property": "capture of carriers at a defect's level", "host": "α-quartz SiO₂", "formula": "SiO2", "space_group": "P3_221", "defect": "As on a site of Si next to an interstitial H", "symbol": "As_Si–H_i", "level": "(0/-1)", "series": ["Capture at the levels of As_Si–H_i in α-quartz SiO₂", "Capture at the (0/-1) level of As_Si in α-quartz SiO₂, alone and with a neighbouring defect", "Capture at the (0/-1) level of H_i in α-quartz SiO₂, alone and with a neighbouring defect"], "method": "Every value is calculated by DFT, and not measured, in our plane-wave PAW DFT code. Each is under its method's name: the screened hybrid HSE06; DD-r²SCAN, which is r²SCAN with a share of 1/ε∞ = 0.417 of unscreened exact exchange; the middle-range hybrid HISS; or plain r²SCAN, whose gap is too narrow. The cell has 144 sites, on r²SCAN's lattice, with one mean-value k-point and smooth cutoffs centred on 510 eV (HSE06 and HISS) and 540 eV (DD-r²SCAN and r²SCAN). Each charge's start came from a search of many sites, shapes and spins in r²SCAN and HSE06, on an earlier build. HSE06 relaxed those starts. To find two states that a downhill path joins, one charge's structure is then given the other charge and relaxed. Each method relaxed both states at those spins, and followed each along the line through the minima, with closed shells kept unpolarised. Lower electronic states were searched for at both minima's structures, and not at the other points. The points take a looser SCF tolerance than the default, which moved a test's energy by under 0.2 meV. Where the carrier leaves its orbital on the defect, the difference of the two curves is extended as a straight line. Levels have Kumagai and Oba's correction (Phys. Rev. B 89, 195205), and count from that method's own band edges. The ions beyond the cell are added, as a second vibration that a point charge displaces, to the relaxation energies, Huang–Rhys factors, light, barriers and cross-sections. Cross-sections follow Alkauskas, Yan and Van de Walle (Phys. Rev. B 90, 075202), on each method's anharmonic curves. All take HSE06's electron–phonon coupling with the bands within 26 meV of the edge, uncorrected for the cell's charge, and a point charge's Sommerfeld factor at HSE06's harmonic mean mass. That analysis is by our own code. There is no spin–orbit coupling, dispersion term, vibrational entropy or narrowing of the gap by vibrations.", "lab_check": {"result": "This kind missed most of the marks that were set before it was compared with measurements. Only its levels passed. The figures are HSE06's, mostly for Si, Ge and GaN, and no gate oxide or silicon nitride was checked.", "levels": "Passed in HSE06 and DD-r²SCAN, and missed in the other two. 55 of 57 were found, and missed by 0.13 eV on average (10% of the gap), and by up to 0.67. DD-r²SCAN's missed by 0.13, HISS's by 0.18 and r²SCAN's by 0.28. Differences within a host missed by 0.14 eV, which is 90% of their mean size, though those over 0.2 eV had the right sign in 93% of pairs. The only three in oxides (Ga₂O₃ and ZnO) were all about 0.4 eV too shallow (34 to 71% of their depth). HSE06's gaps of GaN and AlN are 8% too narrow, and the other hybrids' 5 to 16% too wide. Oxides' gaps may be further off.", "relaxation_energies": "Missed. 20 were too large by 0.17 eV on average (53% of the measured mean), as an offset and not a factor, and the other hybrids' were larger still. In GaN about 0.07 eV of that comes from how the measured ones are defined. Changes within a host were good to 28%, and those over 0.1 eV had the right sign in 96% of pairs. Ten phonon energies were 37% too low, largely as they leave out the ions beyond the cell.", "light": "Missed. All 16 energies were too low, by 0.45 eV on average (17%; DD-r²SCAN's missed by 12% and HISS's by 11%) and by up to 1.3 in ZnO, though changes over 0.2 eV within a host all had the right sign. Ten widths in GaN were within 11% on average, but their order was unreliable.", "cross_sections": "Missed badly. 30 of 44 got a value. The 16 that release under three times their relaxation energy were off by a median factor of 10, and by up to 10⁵. The other 14 were off by a median factor of about 6,000, and by up to 10¹⁰ or more, nearly all too low, as were all 7 at attractive centres.", "barriers": "Missed. The cross-sections' own had a value for only 11, which missed by 0.02 eV on average, or as much as their size. Of the 16 classical barriers on the curves, 8 were under 0.1 eV, and the rest were 0.12 to 2.3 eV. So a high barrier or a small cross-section here doesn't show that the real capture is slow."}, "known_error": "A random sample, of 69 levels of 25 defects, was repeated in HSE06 in a cell about twice as large, at one k-point. In gaps over 2 eV the levels moved by 0.3% of the gap on average, the relaxation energies by 1.5% of their mean and the barriers by 5% of theirs. In narrower gaps those were 1.3%, 7% and 27%, the last mostly in a few cases. Cross-sections typically moved under twofold, but at worst by over 10⁵ (in Ge). By the later, fuller set of those repeats, about one in nine distances between the minima, and one in seven Huang–Rhys factors, moved by 10% or more. Searching 26 crossings in all coordinates changed their barriers by about 20% of their mean, and lowered 5 by over 0.1 eV. In a small cell, VASP's HSE06 repeated 172 sums of the two relaxation energies to 0.3% of their mean in the wider gaps, and to 0.5% in the narrower. In one more it ended in another electronic state, and was 55% higher. A barrier that rests on an extended curve is rough. Searching 61 defects again, with three times the random moves, found a lower state at 7 of their 183 stable charges (4%).", "definitions": "Q is the mass-weighted distance along the straight line from the higher charge's minimum (x = 0) to the lower's (x = 1). A charge's relaxation energy is its energy at the other's structure above its own minimum. Its phonon energy is from the cell's curvature along Q about that minimum, and its Huang–Rhys factor counts the phonons in its relaxation. A barrier on the curves is the least classical energy at which the two states meet, with the carrier at its band's edge. Tunnelling or a crossing off the line can make a real activation energy far lower, and a repulsive centre's field adds to it. Marcus's is (released − λ)²/4λ, for the mean relaxation energy λ, where the two are within twofold. A capture is inverted if it releases more than the final charge's relaxation energy. Light's energies are vertical ones, between the level and that band's edge. They're given where they lie in the gap and both charges keep the carrier on the defect, and don't show that it glows. A width is at half height, for a Gaussian. It takes one vibration along the line for all those in the cell, and so is narrower than they would give wherever soft and stiff ones both take part. A cross-section is for direct capture by many phonons alone, into one final structure, and is the coefficient over √(3kT/m), with the density-of-states mass. It leaves out capture through excited or hydrogen-like states, other vibrations, Auger capture and light, so a real one can be far larger. The carrier is taken to be in its band, though many oxides trap holes by themselves. A host's atom between the sites, with an empty site beside it, has sometimes just swung aside by about 1 Å, with its bonds whole. A small v is a vacancy.", "notes_with_values_in_HSE06_unless_they_name_another_method": ["Some of these results are doubtful; see the notes after them."], "band_gap_eV": {"HSE06": 7.82, "DD-r²SCAN": 10.58, "HISS": 8.97, "r²SCAN": 6.61}, "level_above_valence_band_eV": {"HSE06": 7.14, "DD-r²SCAN": 8.96, "HISS": 7.97, "r²SCAN": 6.14}, "distance_between_the_minima_u½Å": {"HSE06": 8.79, "DD-r²SCAN": 8.91, "HISS": 8.98, "r²SCAN": 8.73}, "longest_move_of_an_atom_Å": {"HSE06": 1.08, "DD-r²SCAN": 1.1, "HISS": 1.09, "r²SCAN": 1.08}, "part_of_each_relaxation_energy_from_ions_beyond_the_cell_eV": 0.33, "states": [{"charge": 0, "net_spin_μB": 0, "structure_in_HSE06": "One H lies between the sites, with 1 O at 0.96 Å. One As lies between the sites, with 3 O at 1.73 to 1.79 Å. A 4-fold site of Si is empty, 1.45 Å from the H and 1.43 Å from the As. Those two atoms are 2.84 Å apart.", "relaxation_energy_eV": {"HSE06": 2.79, "DD-r²SCAN": 3.06, "HISS": 3.04, "r²SCAN": 2.65}, "phonon_energy_meV": {"HSE06": 27, "DD-r²SCAN": 29, "HISS": 28, "r²SCAN": 27}, "Huang_Rhys_factor": {"HSE06": 92.0, "DD-r²SCAN": 98.0, "HISS": 98.0, "r²SCAN": 89.0}}, {"charge": -1, "net_spin_μB": 1, "structure_in_HSE06": "One H lies between the sites, with 1 O at 0.96 Å. One As lies between the sites, with 3 O at 1.87 to 1.98 Å. A 4-fold site of Si is empty, 1.42 Å from the H and 1.13 Å from the As. Those two atoms are 2.55 Å apart.", "relaxation_is_a_rough_one_from_an_extended_curve_in": "HSE06, DD-r²SCAN, HISS and r²SCAN", "relaxation_energy_eV": {"HSE06": 3.1, "DD-r²SCAN": 2.41, "HISS": 2.67, "r²SCAN": 2.67}, "phonon_energy_meV": {"HSE06": 27, "DD-r²SCAN": 27, "HISS": 27, "r²SCAN": 27}, "Huang_Rhys_factor": {"HSE06": 110.0, "DD-r²SCAN": 78.0, "HISS": 89.0, "r²SCAN": 91.0}}], "electron_capture": {"reaction": "As_Si–H_i(0) + e⁻ → As_Si–H_i(-1)", "centre": "neutral", "energy_released_eV": {"HSE06": 0.68, "DD-r²SCAN": 1.62, "HISS": 1.0, "r²SCAN": 0.46}, "barrier_rests_on_an_extended_curve_in": "HSE06 and DD-r²SCAN", "barrier_on_the_curves_eV": {"HSE06": 0.82, "DD-r²SCAN": 0.3, "HISS": 0.76, "r²SCAN": 0.86}, "Marcus's_barrier_eV": {"HSE06": 0.43, "DD-r²SCAN": 0.11, "HISS": 0.3, "r²SCAN": 0.45}, "absorbed_light_that_frees_the_carrier_eV": {"HSE06": 3.47, "DD-r²SCAN": 4.68, "HISS": 4.04, "r²SCAN": 3.11}, "direct_multiphonon_cross_section_at_300_K_cm²": {"HSE06": "under 1e-24", "DD-r²SCAN": 5.1e-19, "HISS": "under 1e-24", "r²SCAN": "under 1e-24"}, "in_HSE06": {"coupling_eV_per_u½Å": 0.014, "coupling_taken_at": "As_Si–H_i(-1)", "Sommerfeld_factor_at_300_K": 1.0}}, "hole_capture": {"reaction": "As_Si–H_i(-1) + h⁺ → As_Si–H_i(0)", "centre": "attractive", "energy_released_eV": {"HSE06": 7.14, "DD-r²SCAN": 8.96, "HISS": 7.97, "r²SCAN": 6.14}, "barrier_on_the_curves_eV": {"HSE06": "over 2.5", "DD-r²SCAN": "over 2.5", "HISS": "over 2.5", "r²SCAN": "over 2.5"}, "Marcus's_barrier_eV": {"HSE06": 1.49, "DD-r²SCAN": "over 2.5", "HISS": 2.29, "r²SCAN": 1.14}, "emitted_light_eV": {"HSE06": 4.35, "DD-r²SCAN": 5.9, "HISS": 4.93, "r²SCAN": 3.5}, "its_width_at_0_K_eV": {"HSE06": 0.58, "DD-r²SCAN": 0.59, "HISS": 0.59, "r²SCAN": 0.57}, "doubts_on_the_cross_section": "An attractive centre often captures much faster through its hydrogen-like states.", "direct_multiphonon_cross_section_at_300_K_cm²": {"HSE06": "under 1e-24", "DD-r²SCAN": "under 1e-24", "HISS": "under 1e-24", "r²SCAN": "under 1e-24"}, "in_HSE06": {"coupling_eV_per_u½Å": 0.015, "coupling_taken_at": "As_Si–H_i(-1)", "Sommerfeld_factor_at_300_K": 63.0}}, "agreement_between_methods": {"the_level_lies": {"in the gap's upper half": "HSE06, DD-r²SCAN, HISS and r²SCAN"}, "the_lower_barrier_on_the_curves_is": {"the electron's": "HSE06, DD-r²SCAN, HISS and r²SCAN"}, "the_electron's_capture_is": {"not inverted": "HSE06, DD-r²SCAN, HISS and r²SCAN"}, "the_hole's_capture_is": {"inverted": "HSE06, DD-r²SCAN, HISS and r²SCAN"}, "range_of_λ_among_the_hybrids_as_percent_of_its_mean": 7}, "atoms_in_HSE06": {"orbital_that_takes_the_carrier": "By Löwdin's projections at x = 0.44 and one k-point, which can make like atoms differ, it has 63% on As1 (mostly p), 9% on O4 (mostly p) and 8% on O2 (mostly p), and 3% on the half of the atoms that is furthest from the defect.", "bonds_and_near_distances_that_change_most_Å_from_0_to_-1": ["O4–As1 1.782 → 1.984", "O2–As1 1.730 → 1.922", "O3–As1 1.795 → 1.868", "Si1–O4 1.625 → 1.572", "O5–Si2 1.600 → 1.630", "Si1–O6 1.603 → 1.628"], "columns": "atom | place at x = 0, in Å from the defect's middle | move to x = 1, in Å | moments at x = 0 and 1, in μB | Bader charges likewise", "nearest_atoms": ["H1 | 0.22 1.26 -0.63 | -0.05 0.03 0.12 | 0.00 0.01 | 0.64 0.66", "As1 | -0.06 -1.28 0.62 | -0.32 0.22 -0.26 | 0.00 0.66 | 1.93 1.29", "O1 | -0.49 1.89 -0.59 | -0.14 -0.07 0.08 | 0.00 0.02 | -1.46 -1.49", "O2 | -1.43 -0.25 0.89 | 0.29 0.02 1.04 | 0.00 0.08 | -1.47 -1.51", "O3 | 1.19 0.00 0.84 | -0.09 0.06 -0.17 | 0.00 0.04 | -1.47 -1.49", "O4 | -0.06 -1.15 -1.16 | 0.25 0.21 -0.38 | 0.00 0.06 | -1.46 -1.53", "Si1 | 0.85 -2.26 -1.91 | 0.13 0.04 -0.06 | 0.00 0.02 | 3.34 3.32", "Si2 | -2.74 -0.16 1.80 | 0.04 0.07 0.25 | 0.00 0.02 | 3.35 3.33", "O5 | -3.87 0.41 0.82 | 0.32 -0.08 -0.10 | 0.00 0.01 | -1.67 -1.68", "O6 | 1.75 -1.59 -3.06 | 0.23 -0.20 -0.12 | 0.00 0.00 | -1.67 -1.67"]}, "curves_in_HSE06": {"columns": "x | Q in u½Å | the cell's energy in eV above its own minimum, of As_Si–H_i(0) | of As_Si–H_i(-1). Brackets mark a point that the curve leaves out, as one charge's electrons are changing their state there or before it, and a dash one that wasn't obtained.", "points": ["-0.53 | -4.66 | 2.591 | –", "-0.40 | -3.47 | 1.404 | –", "-0.27 | -2.36 | 0.618 | (1.786)", "-0.15 | -1.34 | 0.188 | (1.454)", "0.00 | 0.00 | 0.000 | (1.290)", "0.11 | 0.98 | 0.079 | (1.361)", "0.22 | 1.95 | 0.278 | (1.495)", "0.33 | 2.93 | 0.536 | (1.532)", "0.44 | 3.91 | 0.810 | 1.353", "0.56 | 4.89 | 1.084 | 1.014", "0.67 | 5.86 | 1.362 | 0.637", "0.78 | 6.84 | 1.665 | 0.306", "0.89 | 7.82 | 2.021 | 0.081", "1.00 | 8.79 | 2.456 | 0.000", "1.15 | 10.10 | 3.190 | 0.155", "1.29 | 11.34 | 4.088 | 0.606", "1.44 | 12.65 | 5.245 | 1.399", "1.60 | 14.03 | 6.722 | 2.596"]}, "repeats": {"HSE06_in_72_sites_at_one_k_point": {"note": "A relaxation energy is a rough one, from an extended curve.", "level_above_valence_band_eV": 7.12, "distance_u½Å": 7.61, "relaxation_energies_eV": [2.67, 2.91], "barriers_eV": {"electron": 0.67, "hole": "over 2.5"}}, "HSE06_in_288_sites_at_one_k_point": {"note": "A relaxation energy is a rough one, from an extended curve.", "level_above_valence_band_eV": 7.09, "distance_u½Å": 8.8, "relaxation_energies_eV": [2.78, 3.23], "barriers_eV": {"hole": "over 2.5"}, "cross_sections_at_300_K_cm²": {"electron": "under 1e-24", "hole": "under 1e-24"}}}, "host_crystal": {"primitive_cell_Å": ["4.9192 0.0000 0.0000", "-2.4596 4.2602 0.0000", "0.0000 0.0000 5.4160"], "supercell_matrix": [[-2, 1, 0], [-2, -3, 0], [2, 1, 2]], "nearest_image_Å": 13, "means_over_directions_in_r²SCAN": {"optical_permittivity": 2.4, "static_permittivity": 4.5, "mean_longitudinal_optical_phonon_meV": 124}, "masses_of_one_band_and_valley_in_HSE06": {"electron": {"density_of_states": 0.49, "harmonic_mean": 0.49}, "hole": {"density_of_states": 4.2, "harmonic_mean": 3.0}}}, "notes_on_the_results": {"notes_with_values_in_HSE06_unless_they_name_another_method": ["In As_Si–H_i(0), As has left its site.", "In As_Si–H_i(-1), As has left its site.", "As_Si–H_i(-1) is never the lowest charge (a negative U), by at least 0.19 eV: 0 and -2 are equal at 6.96 eV from the valence band's edge.", "In HSE06, DD-r²SCAN, HISS and r²SCAN an atom moves by over 0.6 Å, so one straight vibration describes the change only roughly.", "In r²SCAN the bound on the hole's barrier holds only on this straight line. Two parabolas with the mean relaxation energy would cross at under half that height, so a bent path may be far lower.", "A level that involves a strongly relaxed state can depend on the cell. "]}, "run_times": ["HSE06 relaxation and search for lower electronic states in our DFT code, 3 runs (145 atoms): 19 to 25 s each on one H200.", "HSE06 in our DFT code: both charges' relaxations, the points of both curves, and the searches for lower electronic states, 3 runs (73 to 289 atoms): 137 to 439 s each on one H200.", "HSE06 relaxation of the perfect supercell, and band edges in the primitive cell, in our DFT code, 3 runs (72 to 288 atoms): 14 to 18 s each on one H200.", "HSE06 electron–phonon couplings with the band edges in our DFT code, 2 runs (145 to 289 atoms): 75 to 250 s each on one H200.", "DD-r²SCAN in our DFT code: both charges' relaxations, the points of both curves, and the searches for lower electronic states (145 atoms): 254 s on one H200.", "DD-r²SCAN relaxation of the perfect supercell, and band edges in the primitive cell, in our DFT code (144 atoms): 14 s on one H200.", "HISS in our DFT code: both charges' relaxations, the points of both curves, and the searches for lower electronic states (145 atoms): 230 s on one H200.", "HISS relaxation of the perfect supercell, and band edges in the primitive cell, in our DFT code (144 atoms): 24 s on one H200.", "r²SCAN in our DFT code: both charges' relaxations, the points of both curves, and the searches for lower electronic states (145 atoms): 594 s on 32 vCPUs (AMD EPYC).", "r²SCAN relaxation of the perfect supercell, and band edges in the primitive cell, in our DFT code (144 atoms): 10 s on 32 vCPUs (AMD EPYC)."]}